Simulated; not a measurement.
{"film": "hydrogenated amorphous silicon carbonitride (SiCN:H) with 39% H", "gas": "CO₂", "method": "Plane-wave PAW DFT in VASP 6.6.1, at Γ, in fixed periodic cells with one neutral molecule or atom of the gas. The learned potential PET-MAD-S 1.6, with D3, proposed the sites and paths, and chose the optimiser's steps. Any structure here was then relaxed on r²SCAN+rVV10's own forces, with a cutoff of 400 eV and VASP's standard PAW datasets for most non-metals. Those settings also gave the vibrations, and leave multiple bonds such as N₂'s about 1% too long. Energies are single points at those structures, with more accurate datasets and a cutoff of 600 eV, in r²SCAN+rVV10, rev-vdW-DF2, PBE0-D3(BJ) and r²SCAN. The last lacks long-range dispersion, and any of them may prefer another site or path than the first's. Spin is assumed to be absent. Energies have no zero-point or thermal term, unless they say so.", "cells": "The film is modelled by 5 periodic cells, with no surface, which were chosen from 12 for a low energy and a wide gap. Each was built from chosen groups, with no dangling bond, by Wooten, Winer and Weaire's bond switching on our own rough springs, at a chosen 1.9 g/cm³, so its chemistry is assumed, and a deposited film has more defects. The learned potential PET-MAD-S 1.6 then relaxed each, with or without a brief anneal, and kept whichever of 50 or more local disturbances lowered it, and r²SCAN+rVV10 relaxed it to zero stress. This case tried 5 of them, with their atoms relaxed again in VASP.", "check_against_measurements": "This case has no verdict of its own. r²SCAN+rVV10's medians, with zero-point energy, were compared with measurements by marks that were set beforehand. Plain, melt-quenched amorphous SiO₂ passes, against silica glass. For He, Ne, H₂, O₂, Ar and N₂ the barriers to diffusion are off by 0.11 eV (14%) on average, and the permeabilities, at 200 to 1,000 °C, by a factor of 5. With Kr too, the permeabilities' activation energies are off by 0.16 eV (19%). Ar's barriers are too high, and O₂'s and N₂'s too low. SiO₂ of ordinary density that was built by bond switching is too open: its permeabilities are about 30 times too high, and their activation energies just miss their mark of 25%. A looser set of four barriers to diffusion, whose real films may differ from these cells, is off by 44%, and misses its mark of 35%. He's in amorphous ZrSiO₄ is within 1%, and water's is too low by under 10% in SiO₂ and by about a quarter in porous SiCOH, but H₂'s in hydrogenated carbon is six times too high. Against membranes that probably have pores or defects, with no mark, the activation energies of He and H₂ in SiC:H are six to eight times too high, and in the most methylated SiCOH, He's is about 20% too high and CO₂'s a third of the measured one. So a deposited film may pass a gas far more easily than these cells do.", "known_errors": "These are of the barrier to permeation in r²SCAN+rVV10, with percentages of the values' mean size. A case's cells scatter by 0.42 eV (37%) on average, as a standard deviation, so a median of five is itself rough. In cells of 22 films, nearly all of light elements, eight k-points or single points in a second code (our DFT code) each moved it by under 0.01 eV (under 1%) on average. Relaxing at the final settings moved it by 0.02 eV (1%), mostly through one cell that fell by a fifth. In the learned potential, eight copies of the cell with one molecule lowered it by 0.04 eV (3%) on average, and by up to 0.12 eV, in the 20 that converged. A harder search from another seed gave the same value, to 0.03 eV, in 24 of 28 cells, a lower one in two, a higher one in one, and no path in one. ", "film_alone": {"atoms_in_a_cell": {"Si": 36, "N": 22, "C": 28, "H": 54}, "density_g_per_cm3": 1.9, "median_gap_at_Γ_eV": {"r²SCAN+rVV10": 3.89, "rev-vdW-DF2": 3.31, "PBE0-D3(BJ)": 5.46, "r²SCAN": 3.99}}, "definitions": "A cell's path is the lowest that was found on which the gas can go on without end, in any one direction, through the periodic film. A window is a narrow place between two voids, and a top is a maximum of the energy along a path. The barrier to permeation is the highest top's energy minus the free gas's, and is negative where the whole path lies below that. The barrier to diffusion is that top's energy minus the cell's lowest site's, for a gas that has come to equilibrium among the sites. The gas has to stay whole, with no new covalent bond, though it may bind to a metal's ion, and H₂O, NH₃, HF and H₂ to any cation. Nothing here includes pinholes, cracks, grain boundaries, pores wider than a cell or transport after a reaction, any of which can carry far more in a real film. The potential searched the windows, dropping any hop in which the gas reacts, and it alone shows that a path joins up. DFT converged those of its tops that could be the highest, and their rivals, and then relaxed to both sides of the highest. A ring is a loop of the film's bonds at that top. The gas is followed in straight lines from the top to the minima on both sides, and may cross the smallest ring well before or after the top, which counts only if that ring is still whole. A larger ring is also named if one was found around the gas at the top. A top's lowest vibration is taken for the one along the path, and is left out. The gas's vibrations are harmonic, with the film held. One whose force constant is negative or under 0.05 eV/Å² is listed as soft, and is raised to that wherever it's used. The film's strain energy is that of its atoms as they stand, with the gas taken away, minus the relaxed film's. Two of the film's atoms count as bonded up to 0.33 Å beyond their covalent radii's sum, but not a metal to a metal, Si or Ge, nor two cations that only share an edge. A bond is listed as broken or made only if their distance also changes by more than 0.5 Å.", "cells_with_a_value": 5, "doubts": ["Some of these results are doubtful; see the notes after them."], "median_barrier_to_permeation_eV": {"r²SCAN+rVV10": 0.18, "rev-vdW-DF2": 0.32, "PBE0-D3(BJ)": 0.22, "r²SCAN": 0.47}, "methods_with_dispersion_agree_on_that": {"on_the_sign": true, "spread_eV": 0.14, "as_a_percent_of_r²SCAN+rVV10's": 78}, "median_barrier_to_diffusion_eV": {"r²SCAN+rVV10": 0.65, "rev-vdW-DF2": 0.7, "PBE0-D3(BJ)": 0.59, "r²SCAN": 0.66}, "r²SCAN+rVV10's_medians_with_the_gas's_zero-point_energy_eV": {"permeation": 0.21, "diffusion": 0.65}, "rough_permeability": {"about": "By transition-state theory at each cell's highest top alone: (kT/h) × (q_top/q_gas) × exp(−E/kT) × L²/(3V) ÷ RT. E is the barrier to permeation with no zero-point energy, L the path's repeat and V the cell's volume. q_top is the partition function of the gas's vibrations there, less the lowest, and q_gas the free ideal gas's in a unit volume, both from the bottoms of their wells. Every method takes r²SCAN+rVV10's vibrations. For a dilute gas, the flux through a film is this times the difference in pressure, divided by the thickness. It leaves out other paths and tops, tunnelling, the film's own motion and any change in the film on heating. It's therefore uncertain by a power of ten at best, and by many where the barrier is high, the film is cold or the cells differ. At 25 °C the median cell's lowest site would be half full at about 1e4 Pa, above which the gas isn't dilute and this may not hold.", "median_log10_of_mol_per_m_s_Pa": {"25 °C": {"r²SCAN+rVV10": -19.1, "rev-vdW-DF2": -21.5, "PBE0-D3(BJ)": -19.9, "r²SCAN": -24.1}, "200 °C": {"r²SCAN+rVV10": -17.7, "rev-vdW-DF2": -19.3, "PBE0-D3(BJ)": -18.2, "r²SCAN": -20.9}, "400 °C": {"r²SCAN+rVV10": -16.9, "rev-vdW-DF2": -18.1, "PBE0-D3(BJ)": -17.2, "r²SCAN": -19.3}}, "r²SCAN+rVV10's_in_each_cell": {"25 °C": [-13.9, -19.1, -20.9, -18.5, -36.0], "200 °C": [-14.2, -17.7, -18.9, -17.5, -28.6], "400 °C": [-14.2, -16.9, -17.9, -16.8, -24.8]}}, "by_cell": {"cell 1": {"search": "The potential tried 71 windows and relaxed 9 hops among 27 sites, in 13,548 force calls. The path repeats after 11.6 Å. DFT was run at 2 of its 4 tops, and at 0 of rival paths. It found a dip beside the highest, and so searched on beyond that.", "highest_top": {"energy_above_the_free_gas_eV": {"r²SCAN+rVV10": -0.09, "rev-vdW-DF2": -0.01, "PBE0-D3(BJ)": -0.06, "r²SCAN": 0.18}, "r²SCAN+rVV10": {"it_is": "the highest of a few structures that were relaxed across the path, as no saddle converged near the proposed one", "zero-point_energy_above_the_free_gas's_eV": 0.02, "gas's_wavenumbers_per_cm": [40, 80, 100, 170, 630, 630, 1350, 2410], "gas's_bonds_Å": [1.168, 1.17], "nearest_contacts_Å": "O···H 2.37, C···H 2.43, C···H 2.55, O···H 2.59, O···H 2.83, O···H 2.86", "gas's_Bader_charge": -0.04, "from_its_centre_to_the_untouched_film's_nearest_atom_Å": 2.18, "film's_largest_move_Å": "H 0.58", "film's_strain_energy_eV": 0.11, "film's_bonds_changed": "none", "gas's_atoms_from_its_centre_Å": "C 0.01 -0.01 0.00; O -0.23 0.01 1.15; O 0.22 0.00 -1.15", "film's_atoms_within_4_Å_of_that_centre": "H -1.77 1.45 -0.78; H 0.90 -2.37 0.32; H 1.98 -1.57 -0.87; H 2.44 1.54 0.19; H 1.41 2.58 -0.82; C 1.87 -2.42 -0.19; H -2.90 -1.20 0.64; C 2.41 2.15 -0.72; C -2.37 1.72 -1.66; H 2.58 1.49 -1.57; H -1.38 -0.35 -3.15; H 2.65 -2.35 0.58; H 2.31 1.47 2.36; H -1.55 -2.70 -1.85; N -2.91 -2.18 0.36; H -0.30 2.09 3.11; Si -2.71 0.20 -2.77; H 0.20 3.80 1.17"}}, "barrier_to_diffusion_eV": {"r²SCAN+rVV10": 0.33, "rev-vdW-DF2": 0.4, "PBE0-D3(BJ)": 0.35, "r²SCAN": 0.35}, "the_step_across_that_top_in_r²SCAN+rVV10": {"gas's_move_Å": 2.8, "film's_largest_move_Å": 0.6, "smallest_ring_found_that_the_gas_passes_through": "our search found none, but can miss a large one", "top_above_the_minima_on_its_two_sides,_at_the_relaxations'_settings_eV": [0.01, 0.32]}}, "cell 2": {"search": "The potential tried 71 windows and relaxed 25 hops among 25 sites, in 18,896 force calls. The path repeats after 11.3 Å. DFT was run at 3 of its 6 tops, and at 2 of rival paths.", "highest_top": {"energy_above_the_free_gas_eV": {"r²SCAN+rVV10": 0.18, "rev-vdW-DF2": 0.32, "PBE0-D3(BJ)": 0.22, "r²SCAN": 0.47}, "r²SCAN+rVV10": {"it_is": "a converged saddle", "zero-point_energy_above_the_free_gas's_eV": 0.03, "gas's_wavenumbers_per_cm": [50, 130, 150, 220, 620, 630, 1350, 2410], "gas's_bonds_Å": [1.168, 1.169], "nearest_contacts_Å": "O···H 2.27, O···H 2.33, C···H 2.37, C···H 2.38, O···H 2.50, O···H 2.62", "gas's_Bader_charge": -0.04, "from_its_centre_to_the_untouched_film's_nearest_atom_Å": 1.98, "film's_largest_move_Å": "H 0.86", "film's_strain_energy_eV": 0.22, "film's_bonds_changed": "none", "gas's_atoms_from_its_centre_Å": "C 0.00 0.00 0.00; O -1.09 0.34 0.26; O 1.09 -0.34 -0.25", "film's_atoms_within_4_Å_of_that_centre": "H -0.09 2.19 -0.92; H -0.42 0.92 -2.16; H -0.56 -1.01 2.09; H -1.33 -2.36 -0.18; H 0.55 1.08 2.43; C -0.33 2.00 -1.96; H -2.52 -1.38 0.63; H 0.86 2.49 1.40; H -0.77 2.15 1.95; C 0.28 2.13 2.25; H 1.05 -2.94 0.52; C -2.41 -2.22 -0.06; H 1.90 -0.90 2.64; C -0.88 -1.46 3.02; H -2.18 -1.03 -2.52; H 3.05 -1.05 1.33; H 0.48 2.35 -2.59; H -1.94 -1.21 3.17; C 2.91 -1.26 2.39; Si -3.19 -1.70 -1.64; H -0.32 -0.99 3.84"}}, "barrier_to_diffusion_eV": {"r²SCAN+rVV10": 0.66, "rev-vdW-DF2": 0.74, "PBE0-D3(BJ)": 0.65, "r²SCAN": 0.66}, "the_step_across_that_top_in_r²SCAN+rVV10": {"gas's_move_Å": 3.1, "film's_largest_move_Å": 0.7, "smallest_ring_found_that_the_gas_passes_through": "Si₁₄C₈N₆", "top_above_the_minima_on_its_two_sides,_at_the_relaxations'_settings_eV": [0.63, 0.05]}}, "cell 3": {"search": "The potential tried 72 windows and relaxed 24 hops among 22 sites, in 21,657 force calls. The path repeats after 11.1 Å. DFT was run at 1 of its 4 tops, and at 0 of rival paths.", "highest_top": {"energy_above_the_free_gas_eV": {"r²SCAN+rVV10": 0.26, "rev-vdW-DF2": 0.42, "PBE0-D3(BJ)": 0.27, "r²SCAN": 0.6}, "r²SCAN+rVV10": {"zero-point_energy_above_the_free_gas's_eV": 0.03, "gas's_wavenumbers_per_cm": [120, 130, 190, 200, 600, 620, 1360, 2410], "gas's_bonds_Å": [1.167, 1.168], "nearest_contacts_Å": "C···H 2.12, O···H 2.20, O···H 2.23, O···H 2.28, O···H 2.44, C···H 2.67", "gas's_Bader_charge": -0.05, "from_its_centre_to_the_untouched_film's_nearest_atom_Å": 1.96, "film's_largest_move_Å": "H 0.61", "film's_strain_energy_eV": 0.26, "film's_bonds_changed": "none", "gas's_atoms_from_its_centre_Å": "C 0.00 0.01 0.00; O 0.23 0.50 1.03; O -0.23 -0.51 -1.02", "film's_atoms_within_4_Å_of_that_centre": "H -2.03 0.54 0.28; H 2.13 -0.47 0.49; H -0.04 -2.11 1.61; H -0.76 -2.63 0.07; H -0.47 1.18 -2.46; C 2.57 -1.19 -0.21; H 2.47 -0.76 -1.22; C 0.05 -2.82 0.78; C -2.81 0.19 0.95; H -2.80 -0.90 0.99; Si 1.73 -2.87 -0.05; H 0.16 2.00 2.75; N 1.35 3.20 -0.14; N -1.59 3.09 -1.07; Si -1.52 2.19 -2.67; H 2.75 1.49 2.33; H 2.27 -1.83 2.62; H -2.37 -2.48 -1.95; Si -0.02 3.81 -1.04; H -3.13 0.53 -2.39"}}, "barrier_to_diffusion_eV": {"r²SCAN+rVV10": 0.65, "rev-vdW-DF2": 0.7, "PBE0-D3(BJ)": 0.59, "r²SCAN": 0.66}, "the_step_across_that_top_in_r²SCAN+rVV10": {"gas's_move_Å": 4.4, "film's_largest_move_Å": 1.2, "smallest_ring_found_that_the_gas_passes_through": "Si₁₂C₁₀N₂", "top_above_the_minima_on_its_two_sides,_at_the_relaxations'_settings_eV": [0.46, 0.14]}}, "cell 4": {"search": "The potential tried 73 windows and relaxed 58 hops among 38 sites, in 30,621 force calls. The path repeats after 11.6 Å. DFT was run at 1 of its 6 tops, and at 7 of rival paths. It found a dip beside the highest, and so searched on beyond that.", "highest_top": {"energy_above_the_free_gas_eV": {"r²SCAN+rVV10": 0.13, "rev-vdW-DF2": 0.3, "PBE0-D3(BJ)": 0.18, "r²SCAN": 0.45}, "r²SCAN+rVV10": {"it_is": "a converged saddle", "zero-point_energy_above_the_free_gas's_eV": 0.03, "gas's_wavenumbers_per_cm": [110, 150, 180, 210, 540, 620, 1340, 2390], "gas's_bonds_Å": [1.169, 1.171], "nearest_contacts_Å": "C···H 2.02, O···H 2.27, C···H 2.27, O···H 2.30, O···H 2.49, O···H 2.57", "gas's_Bader_charge": -0.07, "from_its_centre_to_the_untouched_film's_nearest_atom_Å": 1.9, "film's_largest_move_Å": "H 1.38", "film's_strain_energy_eV": 0.2, "film's_bonds_changed": "none", "gas's_atoms_from_its_centre_Å": "C 0.02 -0.01 0.01; O -0.01 -0.85 -0.80; O -0.01 0.86 0.80", "film's_atoms_within_4_Å_of_that_centre": "H 1.97 -0.34 0.43; H -2.09 0.11 -0.81; H 1.13 2.21 -1.07; H 1.14 -0.02 2.55; H -2.22 -1.80 -0.18; C -2.46 1.07 -1.17; H -1.04 -1.75 2.21; C 0.42 2.35 -1.89; H 0.54 1.51 -2.60; Si -1.33 2.55 -1.28; H 0.32 -3.13 -0.88; N -1.59 -1.05 2.71; Si 3.37 -0.67 0.16; H -0.69 3.36 0.86; H 2.90 0.57 -1.96; N -2.96 1.08 1.62; C -3.18 -1.70 0.34; Si -3.06 -0.65 1.92; C 1.89 -0.36 3.27; N -1.37 3.56 0.13; N 1.37 -3.04 2.12"}}, "barrier_to_diffusion_eV": {"r²SCAN+rVV10": 0.5, "rev-vdW-DF2": 0.6, "PBE0-D3(BJ)": 0.49, "r²SCAN": 0.52}, "the_step_across_that_top_in_r²SCAN+rVV10": {"gas's_move_Å": 2.5, "film's_largest_move_Å": 1.0, "smallest_ring_found_that_the_gas_passes_through": "Si₁₃C₇N₆", "top_above_the_minima_on_its_two_sides,_at_the_relaxations'_settings_eV": [0.21, 0.08]}}, "cell 5": {"search": "The potential tried 71 windows and relaxed 17 hops among 17 sites, in 21,707 force calls. The path repeats after 11.5 Å. DFT was run at 2 of its 5 tops, and at 0 of rival paths.", "highest_top": {"energy_above_the_free_gas_eV": {"r²SCAN+rVV10": 1.14, "rev-vdW-DF2": 1.32, "PBE0-D3(BJ)": 1.13, "r²SCAN": 1.47}, "r²SCAN+rVV10": {"it_is": "a converged saddle", "zero-point_energy_above_the_free_gas's_eV": 0.04, "gas's_wavenumbers_per_cm": [100, 220, 240, 280, 570, 620, 1350, 2410], "gas's_bonds_Å": [1.164, 1.171], "nearest_contacts_Å": "O···H 1.99, O···H 2.08, C···H 2.12, O···H 2.17, O···H 2.20, O···H 2.37", "gas's_Bader_charge": -0.05, "from_its_centre_to_the_untouched_film's_nearest_atom_Å": 1.79, "film's_largest_move_Å": "H 1.10", "film's_strain_energy_eV": 0.7, "film's_bonds_changed": "none", "gas's_atoms_from_its_centre_Å": "C 0.00 0.00 -0.02; O 1.17 -0.01 -0.03; O -1.17 0.01 0.05", "film's_atoms_within_4_Å_of_that_centre": "H 0.00 1.15 1.76; H 0.85 -1.66 1.34; H -1.37 -1.66 -1.18; H 0.32 0.49 -2.50; H 1.45 1.88 1.06; H 1.81 -0.25 -1.90; C 0.56 2.08 1.65; N -0.60 -2.11 -1.67; C 1.17 -2.62 0.95; H -1.62 0.93 2.40; C 1.34 0.21 -2.76; H 0.54 2.59 -1.60; H -2.49 1.91 0.54; Si 0.46 -3.16 -0.73; H -2.65 0.84 -1.74; Si -0.44 3.33 0.69; C -0.11 3.34 -1.14; H -1.52 1.36 -2.98; H 1.91 1.12 -2.98; C -2.29 2.97 0.37; H 0.72 -3.32 1.66; C -2.43 1.65 -2.44; H 0.44 0.15 3.92"}}, "barrier_to_diffusion_eV": {"r²SCAN+rVV10": 1.7, "rev-vdW-DF2": 1.83, "PBE0-D3(BJ)": 1.67, "r²SCAN": 1.74}, "the_step_across_that_top_in_r²SCAN+rVV10": {"gas's_move_Å": 4.4, "film's_largest_move_Å": 0.8, "smallest_ring_found_that_the_gas_passes_through": "Si₁₂C₅N₇", "top_above_the_minima_on_its_two_sides,_at_the_relaxations'_settings_eV": [1.46, 0.18]}}}, "notes_on_the_results": {"doubts": ["The gas broke up or bonded to the film in 63 of the learned potential's 914 relaxations to a site. Those runs are left out. Many starts force it into tight places, so that share isn't a likelihood. Such a reaction could hold it more tightly, or carry it through in another form. A path also has to go round any hop in which it reacts, which can make the barrier far higher."]}, "run_times": ["r²SCAN+rVV10 relaxation and vibrations of the free gas, in VASP (3 atoms): 608 s on 16 vCPUs (Intel Xeon).", "single points in r²SCAN+rVV10, then rev-vdW-DF2, then r²SCAN, then PBE0-D3(BJ), in VASP, 16 runs (3 to 143 atoms): 222 to 1,558 s each on 16 vCPUs (AMD EPYC, Intel Xeon).", "r²SCAN+rVV10 relaxation of the film alone, in VASP, 7 runs (140 atoms): 214 to 327 s each on 16 vCPUs (AMD EPYC, Intel Xeon).", "the search for sites and paths with the learned potential PET-MAD-S 1.6, 5 runs (143 atoms): 2,094 to 6,707 s each on 16 vCPUs (AMD EPYC, Intel Xeon).", "r²SCAN+rVV10 relaxation of the gas at a site, in VASP, 19 runs (143 atoms): 198 to 1,752 s each on 16 vCPUs (AMD EPYC, Intel Xeon).", "r²SCAN+rVV10 search for the saddle at a top, in VASP, 20 runs (143 atoms): 322 to 1,446 s each on 16 vCPUs (AMD EPYC, Intel Xeon).", "r²SCAN+rVV10 relaxations from both sides of the highest top, in VASP, 6 runs (143 atoms): 754 to 2,068 s each on 16 vCPUs (AMD EPYC, Intel Xeon).", "single points in r²SCAN+rVV10, in VASP, 10 runs (140 atoms): 160 to 357 s each on 16 vCPUs (AMD EPYC, Intel Xeon).", "r²SCAN+rVV10 vibrations of the gas in the held film, in VASP, 10 runs (143 atoms): 685 to 1,220 s each on 16 vCPUs (AMD EPYC, Intel Xeon)."]}